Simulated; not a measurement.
{"title": "Diffusion of Fe through IrAl, by Al vacancies", "series": ["Fe in intermetallic compounds, on a host atom's site", "Guests in IrAl, on the Al site"], "method": "Plane-wave PAW DFT in our DFT code, in a neutral periodic cell of the ideal crystal, of fixed size, at 0 K, with no zero-point energy or spin–orbit coupling. The learned potential PET-OMat-S 1.0 proposed starting structures, and gives none of the values. r²SCAN relaxed them with quicker settings: a 2×2×2 k-mesh, a smearing of 0.2 eV, coarser grids, larger cores for a host's late metals, and plane waves that fade out around 390 eV. r²SCAN's energies are single points at those structures, on a 5×5×5 mesh (interpolated from a coarser one) with that cutoff at 570 eV and a search for lower electronic and magnetic states, and are extrapolated from a smearing of 0.1 eV to none. PBEsol, RPBE and optB86b-vdW gave single points on the coarse mesh, with spin only where r²SCAN has moments and with those structures stretched to each one's own lattice, and take r²SCAN's correction for the mesh.", "search": "The potential found 14 forms and tried 67 paths between them. r²SCAN then made 30 relaxations, screened the saddles that could matter by single points, and made 13 climbing-image elastic bands, from bent starts. No saddle's vibrations were calculated. The search allows one vacancy, within 5.4 Å of the guest, and at most one host atom on a wrong site, so it leaves out clusters of vacancies. This is diffusion through the perfect lattice, while in a real film grain boundaries are often much faster.", "definitions": "The migration barrier is the highest saddle of the lowest path found on which the guest can travel without end, over the defect's lowest form. The pair has to travel as a whole, so the vacancy must also get round the guest, or leave it and come back. A binding energy is positive where the two attract. The activation energies are the highest saddle over the lone guest on its site, with and without the cost of making the vacancy, and hold at low temperature while few guests are paired. But where a vacancy costs less than the binding energy, most guests on these sites are paired in equilibrium, so the one with equilibrium vacancies counts from the pair, and equals the migration barrier. Clusters aren't allowed for. A guest that prefers another sort of site has to pay that difference too. A removed host atom joins its own pure element (face-centred cubic Ir; face-centred cubic Al), so energies for different sites aren't for one equilibrium. A relaxation volume is by how much the defect would swell a free crystal, and directions are on the conventional cell's three axes.", "known_errors": "Against measurements, the main method's activation energies with equilibrium vacancies, taken at a pure element's chemical potential or midway between the two and not at these records' narrower limits, were 51% off on average (2.25 eV, and at worst 101% too high, for Mo in MoSi₂) for 10 cases in TiC, ZrC, NbC, NiAl, MoSi₂, TiSi₂, CoSi₂ and TiN, and 9 were too high. That misses our mark for the values. The other functionals erred alike. The cell's size and the search's limits explain a part. The rest, which wasn't tested, is probably that real samples are off stoichiometry, and diffuse by clusters of defects or along boundaries. So diffusion in a real film may be many decades faster. The barrier wasn't checked apart from the other terms. In tests, a final mesh 1.6 times as dense moved 9 barriers by 0.01 eV on average (0.4% of their size, and 0.03 eV at most), and 21 vacancies' formation energies by 0.03 eV on average (1.4% of their size, and 0.13 eV at most). Cells of twice the size moved 14 barriers by 0.09 eV on average (3.0% of their size, and 0.39 eV at most), and 12 vacancies' formation energies by 0.07 eV on average (2.3% of their size, and 0.29 eV at most). VASP in our DFT code's place moved 7 barriers by 0.01 eV on average (0.3% of their size, and 0.02 eV at most), and 4 vacancies' formation energies by 0.01 eV on average (0.3% of their size, and 0.02 eV at most). The search can miss a lower path or form. Of 53 routes that a test searched again, twice as hard and with other potentials, 4 ended with a saddle or a resting form over 0.1 eV lower, and 2 with one that much higher, by up to 23% of the barrier. Binding energies are less sure in proportion. The denser mesh moved 7 of them by 0.03 eV on average (9% of their size, and 0.06 eV at most), and the larger cells moved 10 by 0.04 eV (10%, and 0.14 eV at most).", "host": {"name": "IrAl", "structure": "CsCl type", "space_group": "Pm-3m (221)", "r²SCAN lattice constants, Å": [2.994, 2.994, 2.994], "r²SCAN bulk modulus, GPa": 250, "supercell": "108 sites, at least 12.7 Å from their images", "formation energy, eV per atom": {"r²SCAN": -1.04, "PBEsol": -0.93, "RPBE": -0.92, "optB86b-vdW": -0.93}, "r²SCAN mean Bader charges, e": {"Ir": -2.33, "Al": 2.33}}, "values": {"migration barrier, eV": {"r²SCAN": 2.78, "PBEsol": 2.81, "RPBE": 2.52, "optB86b-vdW": 2.64}, "vacancy's formation energy, eV": {"against pure Al": {"r²SCAN": 1.37, "PBEsol": 1.52, "RPBE": 1.24, "optB86b-vdW": 1.32}}, "binding energy of the lowest pair, eV": {"r²SCAN": -0.05, "PBEsol": -0.06, "RPBE": -0.07, "optB86b-vdW": -0.08}, "activation energy at a fixed concentration of vacancies, eV": {"r²SCAN": 2.83, "PBEsol": 2.87, "RPBE": 2.59, "optB86b-vdW": 2.71}, "r²SCAN binding energy of a pair 5.19 Å apart, eV": -0.07, "the path's highest hop that moves the guest": {"in which": "the guest moves 2.89 Å", "its top over the lowest pair, eV": {"r²SCAN": 2.78, "PBEsol": 2.81, "RPBE": 2.52, "optB86b-vdW": 2.64}}, "directions": "That barrier is for travel in all three dimensions.", "agreement": "r²SCAN, PBEsol, RPBE and optB86b-vdW put the migration barrier from 2.52 to 2.81 eV, a spread of 10% of r²SCAN's value."}, "rates": {"about": "Each is log₁₀ of a rate in s⁻¹, as ν exp(−E/kT) with that functional's energy. ν is 5.2 THz, the frequency in a sine-shaped well of the limiting hop's r²SCAN height, length and mass. That leaves out the entropy and the number of equivalent hops, which can add two or more decades, and an error of 0.1 eV is 0.75 decades at 400 °C.", "one pair's passages over the highest saddle": {"100 °C": {"r²SCAN": -24.8, "PBEsol": -25.3, "RPBE": -21.4, "optB86b-vdW": -22.9}, "400 °C": {"r²SCAN": -8.1, "PBEsol": -8.3, "RPBE": -6.2, "optB86b-vdW": -7.0}, "800 °C": {"r²SCAN": -0.3, "PBEsol": -0.5, "RPBE": 0.9, "optB86b-vdW": 0.3}}}, "the lowest form, in r²SCAN": {"form": "The guest is on a site of Al, 0.02 Å from its centre. Empty site: Al (4.2 Å from the guest).", "guest's nearest atoms' distances, Å": {"Ir": [2.59, 2.59, 2.61, 2.61, 2.61, 2.61, 2.62, 2.62], "Al": [2.97, 2.97, 2.97, 2.98, 2.99, 3.0]}, "guest's Bader charge, e": 0.85, "guest's Bader volume, Å³": 9.2, "guest's moment, μB": 3.29, "relaxation volume, Å³": -6.9, "atoms around the guest (x y z from it, Å)": "Ir 1.49 1.51 1.49; Ir 1.49 -1.51 1.49; Ir 1.50 1.50 -1.52; Ir -1.52 -1.50 1.50; Ir -1.52 1.50 1.50; Ir 1.50 -1.50 -1.52; Ir -1.52 1.50 -1.52; Ir -1.52 -1.50 -1.52; Al 0.00 2.97 0.01; Al 0.01 -2.97 0.01; Al 0.05 0.00 2.97; Al 2.97 0.00 0.05; Al -0.01 0.00 -2.99; Al -3.00 0.00 -0.01"}, "the highest saddle, in r²SCAN": {"on a hop in which": "the guest moves 2.89 Å", "guest's nearest atoms' distances, Å": {"Ir": [2.35, 2.35, 2.35, 2.35]}, "guest's Bader charge, e": 0.8, "guest's Bader volume, Å³": 11.3, "guest's moment, μB": 3.39, "relaxation volume, Å³": 1.1, "atoms around the guest (x y z from it, Å)": "Ir 0.00 -1.66 1.66; Ir 0.00 1.66 1.66; Ir 0.00 1.66 -1.66; Ir 0.00 -1.66 -1.66; Al -1.48 0.00 2.95; Al 1.48 0.00 2.95; Al -1.48 0.00 -2.95; Al 1.48 0.00 -2.95; Al 1.48 2.95 0.00; Al 1.48 -2.95 0.00; Al -1.48 2.95 0.00; Al -1.48 -2.95 0.00"}, "path": {"about": "Energies here are r²SCAN's with the quicker settings, over form A, which is the lowest with the final ones. These hops can be repeated without end, and each round advances the guest by 2.12 Å along [1 0 -1] on average.", "forms": {"A": {"energy, eV": 0.0, "form": "The guest is on a site of Al, 0.02 Å from its centre. Empty site: Al (4.2 Å from the guest)."}, "B": {"energy, eV": 0.08, "form": "The guest is on a site of Al, 0.05 Å from its centre. Empty site: Al (2.9 Å from the guest)."}}, "hops": [{"from": "A", "to": "B", "in which": "an atom of Al moves 2.86 Å", "top, eV": 2.37}, {"from": "B", "to": "B", "in which": "the guest moves 2.89 Å", "top, eV": 2.74}, {"from": "B", "to": "A", "in which": "an atom of Al moves 2.86 Å", "top, eV": 2.37}]}, "notes_on_the_results": {"doubts": ["In r²SCAN this ideal crystal would gain by forming vacancies at any chemical potentials, so a real one probably differs from it, and nothing is given for an equilibrium."]}, "run_times": ["r²SCAN relaxation of the perfect supercell, in our DFT code (108 atoms): 48 s on 16 vCPUs (AMD EPYC).", "r²SCAN single points at the full cutoff, on the fine mesh with a search for lower electronic states, and on the coarse mesh, in our DFT code, 6 runs (107 to 108 atoms): 34 to 39 s each on one H100.", "single points in PBEsol, RPBE, optB86b-vdW, in our DFT code, 4 runs (107 to 108 atoms): 11 to 71 s each on one H100.", "relaxations of a reference crystal or molecule in each functional, in our DFT code, 8 runs (1 to 2 atoms): 6 to 29 s each on 8 vCPUs (AMD EPYC).", "a search for forms and paths with the learned potential PET-OMat-S 1.0, which only proposes structures (107 atoms): 617 s on 8 vCPUs (AMD EPYC).", "a stretch of the search for the lowest path, which is many r²SCAN relaxations and elastic bands, in our DFT code (107 atoms): 714 s on one H100.", "a search for single sites' forms with the learned potential PET-OMat-S 1.0, which only proposes structures, 2 runs (107 to 108 atoms): 43 to 178 s each on 4 vCPUs (AMD EPYC, Intel Xeon).", "r²SCAN relaxations of one site, in our DFT code, 2 runs (107 to 108 atoms): 69 to 224 s each on 8 vCPUs (AMD EPYC, Intel Xeon 6975P-C)."]}